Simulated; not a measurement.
{"formula": "TlBiTe2", "space_group": "R-3m", "property": "vacancy", "of": {"defect": "Te vacancy", "charge": 0}, "method": {"name": "r²SCAN+rVV10 supercell, relaxed in a fixed cell", "program": "dft", "known_error": "In 25 pure metals the vacancy's energy was 0.3 eV from the measured one on average and up to 1.1 eV off, and five vacancies other than O's in compounds with a gap were 0.2 to 1.1 eV too low; no alloy or metallic compound was checked, and of magnetic compounds only two oxides, whose O vacancies were 0.3 and 0.9 eV too high."}, "notes": ["It is in a supercell of 64 atoms that repeats every 13.1 Å.", "In the compound the chemical potential of Te is at most its element's, and wherever it is lower, the vacancy costs less by as much.", "Only the neutral defect was calculated, though in a crystal with a gap a charged one may cost less.", "The values leave out spin–orbit coupling.", "The remaining notes are on the crystal's structure and ground state.", "Without spin–orbit coupling, the gap in r²SCAN+rVV10 of a compound of Pb, Bi or Po can be far wider than the real one, as it is in PbTe and Bi₂Te₃.", "With spin–orbit coupling a gap in r²SCAN+rVV10 is usually too narrow, so it needn't be nearer the real one than the gap without."], "caution": "Some of these results are doubtful; see the notes after them.", "values": {"formation_energy_with_its_atom_put_in_its_element_eV": 1.9, "element_as": "trigonal Te (space group P3_121)", "change_of_net_moment_muB": 0.0}, "structure": {"cell": {"a": 4.522, "c": 23.504}, "sites": [["Tl", "3a", 0, 0, 0], ["Bi", "3b", 0, 0, 0.5], ["Te", "6c", 0, 0, 0.242]], "relaxed_in": "r²SCAN+rVV10", "starting_structure": "a calculated one from the Materials Project"}, "ground_state": {"method": "r²SCAN+rVV10", "program": "dft", "energy_above_hull_meV_per_atom": 0, "magnetic_order": "none"}, "notes_on_the_results": {"notes": ["With no atom moved, it would take 2.39 eV in a run without spin, and perhaps far less with spin.", "Relaxing moves the nearest atoms: 3 Bi by between 0.37 Å inwards and 0.35 Å outwards; 3 Tl by 0.12 to 0.69 Å inwards. The only distance that shortens by 0.4 Å or more, to under 3.6 Å, is Bi–Bi, from 4.52 to 3.43 Å.", "The crystal's gap in r²SCAN+rVV10 is 0.55 eV, and the vacancy leaves no level deep in it, and no free electrons or holes. Its filled levels lie in the valence band or near it, so any electrons that it frees lie that low, which doesn't rule out a deep donor.", "A learned potential (PET-OMat) gave DFT its first guess. It also pushed the atoms around this vacancy to look for other minima, and the lowest that it reached in that way led DFT to the form that counts. Such a search can miss a still lower one. Also relaxed: the same site from its first guess, 0.20 eV higher (its largest move is Bi's 0.36 Å)."]}, "run_times": {"this_property": ["The learned potential PET-OMat, relaxations of a supercell with a vacancy (63 atoms, 1 defect position): 67 s on 16 vCPUs (AMD EPYC).", "r²SCAN+rVV10 relaxation in a fixed cell, 3 runs (4 k-points): from 2.1 min (63 atoms, 7 steps) to 7.1 min (64 atoms, 5 steps) on 4 vCPUs (Intel Xeon), summing to 13 min.", "r²SCAN+rVV10 relaxation in a fixed cell (63 atoms, 4 k-points, 8 steps): 27 s on 16 vCPUs (AMD EPYC).", "r²SCAN+rVV10 single point, 3 runs (63 atoms, 4 k-points, spin-polarised): 36 to 43 s each on 16 vCPUs, summing to 1.9 min.", "r²SCAN+rVV10 single point, 6 runs: from 5 s (4 atoms, 64 k-points) to 5.7 min (63 atoms, 4 k-points, spin-polarised) on 4 vCPUs, summing to 11 min.", "r²SCAN+rVV10 single point (63 atoms, 3×3×3 k-mesh): 6 s on one H100 GPU.", "Together these used 2.6 vCPU-hours and 6 s of an H100.", "Its runs, timed or not, include those on the perfect crystal, but not any shared ones behind its element's energy."]}}